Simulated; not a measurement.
{"formula": "Ti6NiGa2", "space_group": "P-62m", "property": "plasma frequency and Fermi velocity", "method": {"name": "r²SCAN", "program": "The DFT code and BoltzTraP2 26.3.1", "known_error": "In our tests on 28 metals, its plasma frequencies missed the measured ones by 13% in the median and were mostly too high, most of all in the magnets Fe and FeSn, at 1.7 and 2.6 times the measured."}, "notes": ["BoltzTraP2 interpolated the bands from 320 irreducible k-points. The sums over the Fermi surface are at 300 K, without spin–orbit coupling. The plasma frequency is Drude's, unscreened. All electrons are taken to have one mean free path λ, which isn't calculated. Correlations that make electrons heavier are left out.", "These are the figures of the magnetic order that is given, and can change much with that order.", "The remaining notes are on the crystal's structure and ground state.", "r²SCAN can give a metal moments that are too large, or that the real one lacks, and can choose the wrong order."], "structure": {"cell": {"a": 7.301, "c": 3.116}, "sites": [["Ti", "3f", 0.3972, 0, 0], ["Ti", "3g", 0.7441, 0, 0.5], ["Ni", "1a", 0, 0, 0], ["Ga", "2d", "1/3", "2/3", 0.5]], "relaxed_in": "r²SCAN", "starting_structure": "a calculated one from the Alexandria database"}, "values": {"plasma_frequency_eV": 1.47, "rms_fermi_velocity_1e5_m_per_s": 1.62, "resistivity_times_mean_free_path_1e-16_ohm_m2": 39.6, "lowest_plasma_frequency_eV": 1.27, "highest_plasma_frequency_eV": 1.81, "resistivity_times_mean_free_path_along_best_axis_1e-16_ohm_m2": 30.3, "resistivity_times_mean_free_path_along_worst_axis_1e-16_ohm_m2": 46.8}, "ground_state": {"method": "r²SCAN", "program": "dft", "energy_above_hull_meV_per_atom": 0, "magnetic_order": "antiferromagnetic"}, "notes_on_the_results": {"notes": ["The plasma frequency is 1.27 eV in the ab plane and 1.81 along c, with a root mean square of 1.47. On their own k-mesh, these sums have 0.51 states per eV and atom at the Fermi level.", "The resistivity times λ is 46.8 × 10⁻¹⁶ Ω m² in the ab plane and 30.3 along c, with a harmonic mean of 39.6."]}, "run_times": {"this_property": ["r²SCAN single point with band energies, 5 runs (18 atoms, 512 k-points, spin-polarised): from 80 s (bands at 54 k-points) to 3.4 min (bands at 320 k-points) on 16 vCPUs (AMD EPYC), summing to 13 min.", "BoltzTraP2, band interpolation and Boltzmann transport, 3 runs (18 atoms): from 7 s (24 bands, 54 irreducible k-points) to 10 s (26 bands, 320 irreducible k-points) on 4 vCPUs (AMD EPYC), summing to 27 s.", "Together these used 3.4 vCPU-hours."]}}